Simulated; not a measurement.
{"formula": "C18H11BrCl2N2O", "space_group": "P-1", "property": "relaxed structure and formation energy", "method": {"name": "r²SCAN+rVV10", "program": "dft", "known_error": "On molecular and organic crystals with hydrogen in our tests, none with a Hubbard U, it put 14 formation energies 0.1 eV per atom below their measured enthalpies, and made volumes 5% too small, on average. Its competing phases and elements may have used any of our builds. Put on one zero, their energies agreed within 0.13 meV per atom in nine of ten, but about one magnetic run in fifty ended in another state."}, "notes": ["The hull is built from a list of measured and predicted phases of these elements, in the same method. Most of those were relaxed by a learned potential and then loosely by DFT, which in a few left the potential's cell as it was.", "The formation energy leaves out zero-point energy, which matters with so much hydrogen, and in our tests those of compounds rich in N–H bonds lay 0.06 to 0.19 eV per atom below their measured enthalpies.", "The cohesive energy is relative to free atoms, and not to free molecules.", "An organic compound can lie far above the hull and still keep, since its bonds change only over high barriers.", "The groups are judged by their atoms' distances, and leave out bonds to metals.", "A label such as C1 counts that element's sites, in the structure's order.", "The formation energy is relative to graphite, H₂ molecules, O₂ molecules, N₂ molecules, solid Br₂ and Cl₂ molecules.", "Our list of phases has no other structure of this formula, so none was compared.", "In a crystal of molecules, the gap in r²SCAN+rVV10 was typically 35 to 45% narrower than by G₀W₀ in our tests."], "structure": {"cell": {"a": 8.703, "b": 9.362, "c": 11.552, "alpha": 102.9, "beta": 102.32, "gamma": 112.99}, "sites": [["C", "2i", 0.0231, 0.2208, 0.3389], ["C", "2i", 0.0473, 0.1982, 0.2212], ["C", "2i", 0.1057, 0.1669, 0.4251], ["C", "2i", 0.0922, 0.7119, 0.6302], ["C", "2i", 0.1227, 0.5322, 0.7648], ["C", "2i", 0.1495, 0.1233, 0.1903], ["C", "2i", 0.1615, 0.618, 0.6724], ["C", "2i", 0.2071, 0.0908, 0.395], ["C", "2i", 0.2271, 0.0693, 0.2774], ["C", "2i", 0.2625, 0.5261, 0.9787], ["C", "2i", 0.2652, 0.689, 0.5185], ["C", "2i", 0.2711, 0.6051, 0.8892], ["C", "2i", 0.278, 0.6054, 0.6028], ["C", "2i", 0.3948, 0.539, 0.6224], ["C", "2i", 0.3981, 0.5879, 0.0927], ["C", "2i", 0.423, 0.7528, 0.9197], ["C", "2i", 0.4387, 0.1811, 0.9673], ["C", "2i", 0.4527, 0.2651, 0.8821], ["H", "2i", 0.0183, 0.7657, 0.849], ["H", "2i", 0.0012, 0.5259, 0.7812], ["H", "2i", 0.0891, 0.1839, 0.5166], ["H", "2i", 0.0936, 0.4033, 0.7223], ["H", "2i", 0.1666, 0.1062, 0.0988], ["H", "2i", 0.2698, 0.05, 0.4629], ["H", "2i", 0.312, 0.7789, 0.3785], ["H", "2i", 0.3221, 0.0653, 0.9447], ["H", "2i", 0.3886, 0.5232, 0.1599], ["H", "2i", 0.4064, 0.6498, 0.4058], ["H", "2i", 0.4332, 0.8178, 0.8528], ["O", "2i", 0.1546, 0.7529, 0.5337], ["N", "2i", 0.3413, 0.7152, 0.432], ["N", "2i", 0.4957, 0.4873, 0.6405], ["Br", "2i", 0.3597, 0.9582, 0.2328], ["Cl", "2i", 0.0745, 0.3435, 0.9475], ["Cl", "2i", 0.281, 0.1817, 0.7401]], "relaxed_in": "r²SCAN+rVV10", "before_relaxation": {"source": "a measured one from the Crystallography Open Database", "space_group": "P-1", "cell": {"a": 8.722, "b": 9.677, "c": 11.637, "alpha": 101.03, "beta": 103.35, "gamma": 112.33}, "sites": [["C", "2i", 0.0147, 0.2198, 0.34], ["C", "2i", 0.0379, 0.2021, 0.2246], ["C", "2i", 0.0955, 0.1609, 0.4223], ["C", "2i", 0.0967, 0.7115, 0.6284], ["C", "2i", 0.1279, 0.5338, 0.7615], ["C", "2i", 0.1372, 0.1297, 0.1933], ["C", "2i", 0.1642, 0.6182, 0.6689], ["C", "2i", 0.1934, 0.0874, 0.3908], ["C", "2i", 0.213, 0.072, 0.2769], ["C", "2i", 0.2667, 0.5343, 0.9772], ["C", "2i", 0.2666, 0.6893, 0.518], ["C", "2i", 0.2717, 0.6078, 0.8862], ["C", "2i", 0.2783, 0.6058, 0.5997], ["C", "2i", 0.391, 0.5345, 0.618], ["C", "2i", 0.397, 0.5979, 0.0911], ["C", "2i", 0.415, 0.751, 0.9152], ["C", "2i", 0.4531, 0.1828, 0.9721], ["C", "2i", 0.4639, 0.2608, 0.8857], ["H", "2i", 0.0148, 0.76, 0.8323], ["H", "2i", 0.0197, 0.529, 0.7733], ["H", "2i", 0.0827, 0.1717, 0.5003], ["H", "2i", 0.1095, 0.4268, 0.7278], ["H", "2i", 0.153, 0.1197, 0.1163], ["H", "2i", 0.246, 0.0483, 0.4467], ["H", "2i", 0.3176, 0.7727, 0.3877], ["H", "2i", 0.3576, 0.0863, 0.9546], ["H", "2i", 0.3906, 0.5461, 0.1507], ["H", "2i", 0.4103, 0.6764, 0.4187], ["H", "2i", 0.4222, 0.804, 0.8564], ["O", "2i", 0.1588, 0.7541, 0.5331], ["N", "2i", 0.3402, 0.7159, 0.4313], ["N", "2i", 0.4858, 0.4796, 0.6355], ["Br", "2i", 0.3432, 0.9654, 0.2313], ["Cl", "2i", 0.0889, 0.3556, 0.9482], ["Cl", "2i", 0.2982, 0.1757, 0.7427]]}}, "values": {"formation_energy_eV_per_atom": -0.033, "energy_above_hull_meV_per_atom": 329, "cohesive_energy_eV_per_atom": 5.2, "band_gap_eV": 2.59, "gap_is_direct": false, "least_direct_gap_eV": 2.67, "density_g_per_cm3": 1.76, "volume_Å3_per_atom": 11.37, "magnetic_order": "none", "covalent_groups_of_non_metals_per_formula_unit": {"C18H11BrCl2N2O": 1}, "dimensions_of_bonding": 0, "is_polar": false, "nearest_neighbours_Å": {"H–N": 1.01, "C–H": 1.08, "C–N": 1.16, "C–O": 1.34, "C–C": 1.36, "C–Cl": 1.73, "C–Br": 1.91}, "neighbours": {"C1, C7 and C12": "3 C at 1.36 to 1.51 Å", "C2, C3, C6, C8, C15, C16 and C17": "1 H at 1.08 Å and 2 C at 1.38 to 1.40 Å (C–C–C 118 to 122°)", "C4": "2 C at 1.36 and 1.44 Å and 1 O at 1.40 Å", "C5": "2 H at 1.09 and 1.10 Å (105° apart) and 2 C at 1.49 and 1.51 Å (C–C–C 115°)", "C9": "2 C at 1.39 Å (122° apart) and 1 Br at 1.91 Å", "C10 and C18": "2 C at 1.39 to 1.40 Å (122 to 123° apart) and 1 Cl at 1.73 to 1.74 Å", "C11": "1 N at 1.33 Å, 1 O at 1.34 Å and 1 C at 1.39 Å", "C13": "3 C (2 at 1.39 and 1 at 1.44 Å)", "C14": "1 N at 1.16 Å and 1 C at 1.39 Å (N–C–C 178°)", "H1, H2, H3, H4, H5, H6, H8, H9 and H11": "1 C at 1.08 to 1.10 Å", "H7": "1 N at 1.01 Å, facing 1 Br at 2.62 Å (N–H···Br 157°)", "H10": "1 N at 1.02 Å, facing 1 N at 1.84 Å (N–H···N 174°)", "O": "2 C at 1.34 and 1.40 Å (108° apart)", "N1": "2 H at 1.01 and 1.02 Å (119° apart) and 1 C at 1.33 Å", "N2": "1 C at 1.16 Å", "Br": "1 C at 1.91 Å", "Cl1 and Cl2": "1 C at 1.73 to 1.74 Å"}, "lowest_mixture_of_other_formulas": [{"formula": "C", "share_of_atoms": 0.514}, {"formula": "NH4Br", "space_group": "P-43m", "share_of_atoms": 0.171, "formation_energy_eV_per_atom": -0.6, "structure_is_from": "the Materials Project"}, {"formula": "NH4Cl", "space_group": "P-43m", "share_of_atoms": 0.171, "formation_energy_eV_per_atom": -0.706, "structure_is_from": "the Materials Project"}, {"formula": "(H3O)Cl", "space_group": "R3m", "share_of_atoms": 0.143, "formation_energy_eV_per_atom": -0.969, "structure_is_from": "the Materials Project"}], "energy_above_that_mixture_meV_per_atom": 329}, "measured": ["Measured at 298 K: a = 8.722 Å, b = 9.677 Å, c = 11.637 Å, α = 101.03°, β = 103.35° and γ = 112.33° (Su et al., Organic & biomolecular chemistry, 2019; COD 7156960). The relaxed volume is 5.3% smaller. In the measured cell, the relaxed fractional coordinates put every atom but H within 0.19 Å of its measured place, and every H within 0.30 Å. A measured place of H is often rough, above all where it was found with X-rays, which hardly see H and put it too near the atom that it is bonded to."], "notes_on_the_results": {"notes": ["DFT reaches this structure both by itself and after a learned potential has taken the relaxation's first steps. No distortion of lower symmetry was looked for, except any that an order of spins or orbitals brings, so the crystal may be unstable against one.", "Its volume ends 5% smaller than in the measured structure from which it began. The calculation leaves out thermal and zero-point expansion.", "The strongest bonds, judged by their lengths, form separate C₁₈H₁₁ON₂BrCl₂ groups, and the shortest contact between those is H–N at 1.84 Å. Between atoms other than H it is N–N at 2.86 Å.", "No moments survive from a start with parallel spins.", "The band gap is indirect, from the zone-boundary point k = (0, 0.5, −0.5) to the zone-boundary point k = (0.5, 0, 0). The least direct gap lies at the zone-boundary point k = (0.5, 0, 0). Here k is in the reciprocal axes of the conventional cell."]}, "run_times": {"relaxation_and_ground_state": ["The learned potential PET-MAD, first guess at the structure, which DFT may not use (70 atoms): 52 s on 4 vCPUs (AMD EPYC).", "r²SCAN+rVV10 single point, 2 runs (70 atoms, 12 k-points, spin-polarised): 11 to 12 s each on 16 vCPUs (AMD EPYC).", "r²SCAN+rVV10 relaxation, 4 runs (70 atoms): from 19 s (18 k-points, 2 steps) to 44 s (12 k-points, 16 steps) on 16 vCPUs, summing to 2.0 min.", "r²SCAN+rVV10 single point with band energies, 3 runs (70 atoms, 18 k-points): from 24 s (bands at 15 k-points) to 46 s (bands at 45 k-points) on 16 vCPUs, summing to 1.7 min.", "Together these used 70 vCPU-minutes."]}}